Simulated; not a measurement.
{"formula": "Na6AmO6", "space_group": "R-3", "property": "Bader charges", "method": {"name": "r²SCAN, with Bader's analysis of the density", "program": "our DFT code", "known_error": "In our tests on over 100 crystals, our DFT code's and VASP's mean charges of an element differed by 0.01 e in the median, and by about 0.3 e at most, in perchlorates, where our DFT code's match a calculation with all the electrons."}, "notes": ["A Bader charge is not an oxidation state: in a salt it's usually smaller, and in an alloy it also counts how the atoms share the space.", "Our own script averages the atoms' charges, and gives any maximum of the density on a bond between two like atoms of a non-metal or metalloid to those atoms.", "The values leave out spin–orbit coupling.", "The remaining notes are on the crystal's structure and ground state.", "Nearly all the compounds of Am from which the hull is built are copies of like elements' compounds, so a missing competing phase is likelier than usual.", "A partly filled 5f shell has several states in r²SCAN, and a calculation can end in one that is up to 0.1 eV per atom above the lowest, with another gap and another ranking of the magnetic orders. In our tests against measurement, r²SCAN bound trivalent americium too weakly, by about 0.8 eV for each Am atom, and tetravalent by 0.4. So it can make americium divalent where it really isn't.", "r²SCAN puts the filled 5f levels of americium too high and the empty ones too low, so the real gap may be much wider than r²SCAN's, as it was by 1.5 to 2 eV in our tests of three dioxides.", "r²SCAN can choose the wrong magnetic order, or give one to a crystal that really has none."], "caution": "The crystal's structure or ground state is in some doubt; see the notes after the results.", "structure": {"cell": {"a": 9.038, "c": 7.587}, "sites": [["Na", "18f", 0.0447, 0.2609, 0.6696], ["Am", "3a", 0, 0, 0], ["O", "18f", 0.0477, 0.2077, 0.1609]], "relaxed_in": "r²SCAN", "starting_structure": "a guess, made by putting other elements into another crystal's structure, with its cell estimated from like compounds, by learned potentials and a fit to DFT's volumes"}, "values": {"mean_charges_e": {"Na": 0.86, "Am": 2.44, "O": -1.27}, "mean_basin_volumes_Å3": {"Na": 8.8, "Am": 13.9, "O": 18.0}}, "ground_state": {"method": "r²SCAN", "program": "our DFT code", "energy_above_hull_meV_per_atom": 0, "magnetic_order": "antiferromagnetic", "kind_of_order_is_decided_in_this_method": false}, "notes_on_the_results": {"notes": ["The basins leave out 2% of the cell, where the density is under 0.001 electrons per bohr³.", "The remaining notes are on the crystal's structure and ground state.", "The ground state's moments on americium are the spins alone, without the orbital moments that spin–orbit coupling brings. The real moments on americium, and their order, may be quite different, or they may vanish.", "The magnetic order is undecided, since the lowest states are too close to rank with confidence.", "In its magnetic order, a distortion strains the crystal by up to 0.2% and shifts atoms by up to 0.01 Å, which is averaged out in the structure that is given."]}, "run_times": {"this_property": ["Our DFT code, r²SCAN single point with Bader charges (26 atoms, 120 k-points, spin-polarised): 53 s on 16 vCPUs (AMD EPYC)."]}}